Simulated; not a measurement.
{"formula": "In2Te3", "space_group": "Imm2", "property": "relaxed structure and ground state", "method": {"name": "B3LYP", "program": "dft", "in_general": "The crystal is relaxed with density functional theory in a plane-wave PAW code, using B3LYP, a hybrid functional that was fitted to molecules, with a fifth of exact exchange, with spin. DFT starts from a learned potential's guess (PET-MAD or PET-OMat) where that lies near the starting structure, and from the starting structure too where the guess goes far. A few collinear magnetic orders are tried wherever a moment survives, and the relaxation keeps the starting symmetry unless such an order lowers it. All this is at 0 K, for perfectly ordered crystals, without zero-point energy, spin–orbit coupling, a Hubbard U or long-range dispersion forces. Here r²SCAN relaxes each crystal first and searches its magnetic orders. B3LYP then relaxes it again on a coarser k-mesh, and its energy is corrected to the usual mesh by the change that r²SCAN shows between the two. In HSE06, where we tested it, that leaves an error of about 2 meV per atom in an insulator, and up to 20 in a metal. Where both functionals give a crystal no moments and a gap of over 0.15 eV, and r²SCAN shows that the coarser mesh displaces its structure, that is corrected in the same way.", "caveats": ["Spin–orbit coupling, which is left out, may narrow this gap. In our tests on 257 tellurides, pooled over methods from PBE and r²SCAN to hybrids and G₀W₀, it took 0.2 eV off the gap in the median, and up to 0.6.", "The real crystal is zinc blende with a third of its In sites empty, at random or in a large superstructure. This is a small ordered model of it, in Imm2."]}, "structure": {"cell": {"a": 4.525, "b": 13.703, "c": 6.579}, "sites": [["In", "4d", 0, 0.1606, 0], ["Te", "2a", 0, 0, 0.2544], ["Te", "4d", 0, 0.3409, 0.2245]], "relaxed_in": "B3LYP", "starting_structure": "a calculated one from the Materials Project", "before_relaxation": {"space_group": "Imm2", "cell": {"a": 4.474, "b": 13.414, "c": 6.449}, "sites": [["In", "4d", 0, 0.1613, 0], ["Te", "2a", 0, 0, 0.2669], ["Te", "4d", 0, 0.3476, 0.2166]]}}, "values": {"volume_Å3_per_atom": 40.79, "density_g_per_cm3": 4.99, "formation_energy_eV_per_atom": -0.48, "band_gap_eV": 1.13, "least_direct_gap_eV": 1.19, "magnetic_order": "none"}, "notes_on_the_results": {"notes": ["Relaxed In₂Te₃: space group Imm2, 5 atoms in the primitive cell, 40.79 Å³ per atom, 4.99 g/cm³", "Neighbours: In has 4 Te (1 at 2.77, 1 at 2.88 and 2 at 2.90 Å) [InTe₄ tetrahedron, angles 103 to 112°]. Te1 has 2 In at 2.77 Å (106° apart). Te2 has 3 In (1 at 2.88 and 2 at 2.90 Å).", "Formation energy: −0.480 eV per atom, from tetragonal In (space group I4/mmm) and trigonal Te (space group P3_121).", "Magnetism: no moments.", "r²SCAN had relaxed the crystal to 37.35 Å³ per atom.", "Band gap (B3LYP): 1.13 eV, indirect, from the zone-boundary point k = (0, 1, 0) to Γ. The least direct gap is 1.19 eV, at Γ. Spin–orbit coupling, which is left out, may narrow this gap. In our tests on 257 tellurides, pooled over methods from PBE and r²SCAN to hybrids and G₀W₀, it took 0.2 eV off the gap in the median, and up to 0.6. On this structure r²SCAN's gap is 0.48 eV, and its least direct gap is 0.56 eV. Here k is in the reciprocal axes of the conventional cell."]}, "run_times": {"this_calculation": ["The learned potential PET-MAD, first guess at the structure, which DFT may not use (5 atoms): 16 s on 4 vCPUs (AMD EPYC).", "r²SCAN single point, 3 runs (5 atoms): from 4 s (48 k-points) to 27 s (192 k-points) on 4 vCPUs, summing to 50 s.", "r²SCAN relaxation, 2 runs (5 atoms): 25 s (192 k-points, 2 steps) and 60 s (120 k-points, 7 steps) on 4 vCPUs (Intel Xeon).", "B3LYP relaxation (5 atoms, 48 k-points, 7 steps): 4.0 min on 16 vCPUs (Intel Xeon).", "r²SCAN single point with band energies, 2 runs (5 atoms, 120 k-points): 25 s (bands at 14 k-points) and 72 s (bands at 116 k-points) on 4 vCPUs (Intel Xeon).", "B3LYP single point (5 atoms, 72 k-points): 40 s on 16 vCPUs (Intel Xeon).", "B3LYP single point with band energies (5 atoms, 72 k-points, bands at 1 k-point): 36 s on 16 vCPUs (AMD EPYC).", "Together these used 1.7 vCPU-hours."]}}